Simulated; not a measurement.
{"formula": "ScIr2", "space_group": "Fd-3m", "property": "relaxed structure and ground state", "method": {"name": "r²SCAN", "program": "VASP 6.6.1", "in_general": "The crystal is relaxed with density functional theory in VASP, a plane-wave PAW code, using r²SCAN, a meta-GGA functional, with spin. DFT starts from a learned potential's guess (PET-MAD or PET-OMat) where that lies near the starting structure, and from the starting structure too where the guess goes far. A few collinear magnetic orders are tried wherever a moment survives, and the relaxation keeps the starting symmetry unless such an order lowers it. All this is at 0 K, for perfectly ordered crystals, without zero-point energy, spin–orbit coupling, a Hubbard U or long-range dispersion forces. VASP gives the energies, forces and stresses, and our own optimiser moves the atoms and the cell, with the stress corrected for the finite cutoff."}, "structure": {"origin_choice": 2, "cell": {"a": 7.358}, "sites": [["Sc", "8a", 0.125, 0.125, 0.125], ["Ir", "16d", 0.5, 0.5, 0.5]], "relaxed_in": "r²SCAN", "starting_structure": "a measured one from the Crystallography Open Database", "before_relaxation": {"space_group": "Fd-3m", "origin_choice": 2, "cell": {"a": 7.348}, "sites": [["Sc", "8a", 0.125, 0.125, 0.125], ["Ir", "16d", 0.5, 0.5, 0.5]]}}, "values": {"volume_Å3_per_atom": 16.6, "density_g_per_cm3": 14.32, "formation_energy_eV_per_atom": -0.815, "cohesive_energy_eV_per_atom": 6.88, "band_gap_eV": 0.0, "magnetic_order": "none"}, "measured": ["Measured at an unlisted temperature: a = 7.348 Å (Compton and Matthias, Acta Crystallographica 12, 651, 1959; COD 2310175). The relaxed volume is 0.4% larger."], "notes_on_the_results": {"notes": ["Relaxed ScIr₂: space group Fd-3m, 6 atoms in the primitive cell, 16.60 Å³ per atom, 14.32 g/cm³", "Neighbours: Sc has 12 Ir at 3.05 Å and 4 Sc at 3.19 Å. Ir has 6 Ir at 2.60 Å and 6 Sc at 3.05 Å [icosahedron].", "Formation energy: −0.815 eV per atom, from hcp Sc (space group P6_3/mmc, ferromagnetic in r²SCAN, unlike the real metal; the moments lower it by about 40 meV per atom) and fcc Ir (space group Fm-3m).", "Cohesive energy: 6.88 eV per atom, from free atoms. The elements' own are Sc 4.02, Ir 7.09. These all leave out spin–orbit coupling, which usually lowers a free atom's energy more than a bound one's, and so would probably lower the crystal's cohesive energy by up to about 0.50 eV per atom.", "Magnetism: no moments. No lower state came from starting with parallel or opposed spins.", "Band gap (r²SCAN): none, so it is a metal. The density of states at the Fermi level, averaged over about 0.1 eV, is 0.59 per eV per atom."]}, "run_times": {"this_calculation": ["VASP, r²SCAN single point, 8 runs (6 atoms): from 47 s (4×4×4 k-mesh, spin-polarised, light settings) to 2.7 min (6×6×6 k-mesh, spin-polarised, light settings) on 4 vCPUs (AMD EPYC), summing to 13 min.", "VASP, r²SCAN single point (12 atoms, 108 k-points, spin-polarised, light settings): 2.9 min on 16 vCPUs (AMD EPYC).", "The learned potential PET-OMat, finite-difference Hessian to precondition DFT's relaxation (6 atoms): 12 s on 4 vCPUs (AMD EPYC).", "VASP, r²SCAN relaxation (6 atoms, 6×6×6 k-mesh, 2 steps): 2.1 min on 4 vCPUs (AMD EPYC).", "VASP, r²SCAN single point with band energies (6 atoms, 432 k-points, bands at 51 k-points): 1.8 min on 4 vCPUs (AMD EPYC).", "Together these used 1.9 vCPU-hours."]}}